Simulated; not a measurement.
{"formula": "Y8SiAs4S3", "space_group": "R-3m", "property": "surface energy and work function", "of": {"face": "(1 0 -1 1)", "terminations": ["half a plane of As2S2, with 4 Y at 1.67 Å beneath it as cut", "half a plane of As2S2, with 4 Y at 1.67 Å beneath it as cut"]}, "method": {"name": "r²SCAN on a slab", "program": "dft", "known_error": "In our r²SCAN tests, work functions were 0.2 eV too low on average and up to 0.7 (37 faces of 16 crystals), and five elements' mean surface energies within 21% of measurement; compounds' are untested."}, "notes": ["The surface stress is rough: in our test on one face of a metal, it went from 0.8 to 1.9 N/m with the mesh and the thickness.", "The cut leaves half of one plane on each side, and a face that ends in a whole plane can have very different values.", "The cut breaks 10.6 Y–As (2.85 to 2.89 Å) and 10.6 Y–S (2.87 to 2.88 Å) bonds per nm², for the two new faces together.", "The slab's two sides end in the same planes, but their atoms may lie differently, so its energy and stress are their means, and any pair of numbers has one for each.", "The slab is bare and stoichiometric. A learned potential (PET-OMat) chose its cut and starting positions, from which r²SCAN relaxed it, with its middle held. A reconstruction may have been missed, and no other thickness was tried."], "structure": {"cell": {"a": 8.109, "c": 19.811}, "sites": [["Y", "6c", 0, 0, 0.249], ["Y", "18h", 0.1651, 0.8349, 0.0826], ["Si", "3a", 0, 0, 0], ["As", "3b", 0, 0, 0.5], ["As", "9d", 0.5, 0, 0.5], ["S", "9e", 0.5, 0, 0]], "relaxed_in": "r²SCAN", "starting_structure": "a calculated one from the Alexandria database", "slab": {"atoms": 32, "thickness_A": 13.2, "surface_cell": {"a": 8.09, "b": 8.09, "gamma": 119.9}}}, "values": {"mean_surface_energy_J_per_m2": 1.61, "work_function_eV": [4.66, 4.69], "mean_tensile_surface_stress_averaged_over_directions_N_per_m": -0.5, "outer_atoms_move_out_from_slab_middle_A": [{"As": -0.04, "S": -0.23}, {"As": -0.07, "S": -0.23}]}, "ground_state": {"method": "r²SCAN", "program": "dft", "energy_above_hull_meV_per_atom": 11, "magnetic_order": "none"}, "notes_on_the_results": {"notes": ["Another cut of this face gives 1.69 J/m², as the mean of its two sides."]}, "run_times": {"this_property": ["The learned potential PET-OMat, first guess at the structure, which DFT may not use (16 atoms): 12 s on 4 vCPUs (AMD EPYC).", "The learned potential PET-OMat, screening and relaxations of candidate slabs, 3 runs (at most 112 atoms): from 23 s (1 face) to 75 s (12 faces) on 16 vCPUs (Intel Xeon), summing to 2.0 min.", "r²SCAN relaxation in a fixed cell, 5 runs (32 atoms, 25 k-points, cell with vacuum): from 48 s to 2.5 min (both of those: 6 steps) on 16 vCPUs, summing to 7.6 min.", "r²SCAN single point, 8 runs: from 15 s (16 atoms, 490 k-points) to 2.5 min (32 atoms, 49 k-points, cell with vacuum) on 16 vCPUs, summing to 8.1 min.", "Together these used 4.7 vCPU-hours.", "These runs were for 5 cuts of its faces together."]}}